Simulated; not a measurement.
{"property": "capture of carriers at a defect's level", "host": "wurtzite AlN", "formula": "AlN", "space_group": "P6_3mc", "defect": "Hf on a site of Al next to Si on a site of Al", "symbol": "Hf_Al–Si_Al", "level": "(+1/0)", "series": ["Capture at the levels of Hf_Al–Si_Al in wurtzite AlN", "Capture at the (+1/0) level of Hf_Al in wurtzite AlN, alone and with a neighbouring defect", "Capture at the (+1/0) level of Si_Al in wurtzite AlN, alone and with a neighbouring defect"], "method": "Every value is calculated by DFT, and not measured, in our plane-wave PAW DFT code. Each is under its method's name: the screened hybrid HSE06; DD-r²SCAN, which is r²SCAN with a share of 1/ε∞ = 0.236 of unscreened exact exchange; the middle-range hybrid HISS; or plain r²SCAN, whose gap is too narrow. The cell has 160 sites, on r²SCAN's lattice, with one mean-value k-point and smooth cutoffs centred on 480 eV (HSE06 and HISS) and 510 eV (DD-r²SCAN and r²SCAN). Each charge's start came from a search of many sites, shapes and spins in r²SCAN and HSE06, on an earlier build. HSE06 relaxed those starts. To find two states that a downhill path joins, one charge's structure is then given the other charge and relaxed. Each method relaxed both states at those spins, and followed each along the line through the minima, with closed shells kept unpolarised. Lower electronic states were searched for at both minima's structures, and not at the other points. The points take a looser SCF tolerance than the default, which moved a test's energy by under 0.2 meV. Where the carrier leaves its orbital on the defect, the difference of the two curves is extended as a straight line. Levels have Kumagai and Oba's correction (Phys. Rev. B 89, 195205), and count from that method's own band edges. The ions beyond the cell are added, as a second vibration that a point charge displaces, to the relaxation energies, Huang–Rhys factors, light, barriers and cross-sections. Cross-sections follow Alkauskas, Yan and Van de Walle (Phys. Rev. B 90, 075202), on each method's anharmonic curves. All take HSE06's electron–phonon coupling with the bands within 26 meV of the edge, uncorrected for the cell's charge, and a point charge's Sommerfeld factor at HSE06's harmonic mean mass. That analysis is by our own code. There is no spin–orbit coupling, dispersion term, vibrational entropy or narrowing of the gap by vibrations.", "lab_check": {"result": "This kind missed most of the marks that were set before it was compared with measurements. Only its levels passed. The figures are HSE06's, mostly for Si, Ge and GaN, and no gate oxide or silicon nitride was checked.", "levels": "Passed in HSE06 and DD-r²SCAN, and missed in the other two. 55 of 57 were found, and missed by 0.13 eV on average (10% of the gap), and by up to 0.67. DD-r²SCAN's missed by 0.13, HISS's by 0.18 and r²SCAN's by 0.28. Differences within a host missed by 0.14 eV, which is 90% of their mean size, though those over 0.2 eV had the right sign in 93% of pairs. The only three in oxides (Ga₂O₃ and ZnO) were all about 0.4 eV too shallow (34 to 71% of their depth). HSE06's gaps of GaN and AlN are 8% too narrow, and the other hybrids' 5 to 16% too wide. Oxides' gaps may be further off.", "relaxation_energies": "Missed. 20 were too large by 0.17 eV on average (53% of the measured mean), as an offset and not a factor, and the other hybrids' were larger still. In GaN about 0.07 eV of that comes from how the measured ones are defined. Changes within a host were good to 28%, and those over 0.1 eV had the right sign in 96% of pairs. Ten phonon energies were 37% too low, largely as they leave out the ions beyond the cell.", "light": "Missed. All 16 energies were too low, by 0.45 eV on average (17%; DD-r²SCAN's missed by 12% and HISS's by 11%) and by up to 1.3 in ZnO, though changes over 0.2 eV within a host all had the right sign. Ten widths in GaN were within 11% on average, but their order was unreliable.", "cross_sections": "Missed badly. 30 of 44 got a value. The 16 that release under three times their relaxation energy were off by a median factor of 10, and by up to 10⁵. The other 14 were off by a median factor of about 6,000, and by up to 10¹⁰ or more, nearly all too low, as were all 7 at attractive centres.", "barriers": "Missed. The cross-sections' own had a value for only 11, which missed by 0.02 eV on average, or as much as their size. Of the 16 classical barriers on the curves, 8 were under 0.1 eV, and the rest were 0.12 to 2.3 eV. So a high barrier or a small cross-section here doesn't show that the real capture is slow."}, "known_error": "A random sample, of 69 levels of 25 defects, was repeated in HSE06 in a cell about twice as large, at one k-point. In gaps over 2 eV the levels moved by 0.3% of the gap on average, the relaxation energies by 1.5% of their mean and the barriers by 5% of theirs. In narrower gaps those were 1.3%, 7% and 27%, the last mostly in a few cases. Cross-sections typically moved under twofold, but at worst by over 10⁵ (in Ge). By the later, fuller set of those repeats, about one in nine distances between the minima, and one in seven Huang–Rhys factors, moved by 10% or more. Searching 26 crossings in all coordinates changed their barriers by about 20% of their mean, and lowered 5 by over 0.1 eV. In a small cell, VASP's HSE06 repeated 172 sums of the two relaxation energies to 0.3% of their mean in the wider gaps, and to 0.5% in the narrower. In one more it ended in another electronic state, and was 55% higher. A barrier that rests on an extended curve is rough. Searching 61 defects again, with three times the random moves, found a lower state at 7 of their 183 stable charges (4%).", "definitions": "Q is the mass-weighted distance along the straight line from the higher charge's minimum (x = 0) to the lower's (x = 1). A charge's relaxation energy is its energy at the other's structure above its own minimum. Its phonon energy is from the cell's curvature along Q about that minimum, and its Huang–Rhys factor counts the phonons in its relaxation. A barrier on the curves is the least classical energy at which the two states meet, with the carrier at its band's edge. Tunnelling or a crossing off the line can make a real activation energy far lower, and a repulsive centre's field adds to it. Marcus's is (released − λ)²/4λ, for the mean relaxation energy λ, where the two are within twofold. A capture is inverted if it releases more than the final charge's relaxation energy. Light's energies are vertical ones, between the level and that band's edge. They're given where they lie in the gap and both charges keep the carrier on the defect, and don't show that it glows. A width is at half height, for a Gaussian. It takes one vibration along the line for all those in the cell, and so is narrower than they would give wherever soft and stiff ones both take part. A cross-section is for direct capture by many phonons alone, into one final structure, and is the coefficient over √(3kT/m), with the density-of-states mass. It leaves out capture through excited or hydrogen-like states, other vibrations, Auger capture and light, so a real one can be far larger. The carrier is taken to be in its band, though many oxides trap holes by themselves. A host's atom between the sites, with an empty site beside it, has sometimes just swung aside by about 1 Å, with its bonds whole. A small v is a vacancy.", "notes_with_values_in_HSE06_unless_they_name_another_method": ["Some of these results are doubtful; see the notes after them."], "band_gap_eV": {"HSE06": 5.59, "DD-r²SCAN": 6.65, "HISS": 6.62, "r²SCAN": 4.91}, "level_above_valence_band_eV": {"HSE06": 4.6, "DD-r²SCAN": 5.22, "HISS": 5.2, "r²SCAN": 4.08}, "distance_between_the_minima_u½Å": {"HSE06": 2.02, "DD-r²SCAN": 2.0, "HISS": 2.06, "r²SCAN": 1.98}, "longest_move_of_an_atom_Å": {"HSE06": 0.28, "DD-r²SCAN": 0.29, "HISS": 0.3, "r²SCAN": 0.29}, "part_of_each_relaxation_energy_from_ions_beyond_the_cell_eV": 0.2, "states": [{"charge": 1, "net_spin_μB": 1, "structure_in_HSE06": "One Hf lies on a 4-fold site of Al, with 5 N at 2.01 to 2.93 Å. Those two atoms are 2.94 Å apart.", "relaxation_energy_eV": {"HSE06": 1.4, "DD-r²SCAN": 1.48, "HISS": 1.54, "r²SCAN": 1.38}, "phonon_energy_meV": {"HSE06": 47, "DD-r²SCAN": 51, "HISS": 50, "r²SCAN": 49}, "Huang_Rhys_factor": {"HSE06": 27.0, "DD-r²SCAN": 27.0, "HISS": 29.0, "r²SCAN": 26.0}}, {"charge": 0, "net_spin_μB": 0, "structure_in_HSE06": "One Hf lies on a 4-fold site of Al, with 4 N at 2.02 to 2.17 Å. One Si lies 0.36 Å from a 4-fold site of Al, with 4 N at 1.82 to 2.09 Å. Those two atoms are 2.67 Å apart.", "relaxation_energy_eV": {"HSE06": 1.14, "DD-r²SCAN": 1.22, "HISS": 1.27, "r²SCAN": 1.1}, "phonon_energy_meV": {"HSE06": 53, "DD-r²SCAN": 54, "HISS": 54, "r²SCAN": 52}, "Huang_Rhys_factor": {"HSE06": 20.0, "DD-r²SCAN": 21.0, "HISS": 22.0, "r²SCAN": 19.0}}], "electron_capture": {"reaction": "Hf_Al–Si_Al(+1) + e⁻ → Hf_Al–Si_Al(0)", "centre": "attractive", "energy_released_eV": {"HSE06": 0.99, "DD-r²SCAN": 1.42, "HISS": 1.42, "r²SCAN": 0.82}, "barrier_on_the_curves_eV": {"HSE06": 0.01, "DD-r²SCAN": 0.01, "HISS": 0.01, "r²SCAN": 0.03}, "Marcus's_barrier_eV": {"HSE06": 0.02, "DD-r²SCAN": 0.0, "HISS": 0.0, "r²SCAN": 0.03}, "emitted_light_eV": {"DD-r²SCAN": 0.2, "HISS": 0.15}, "absorbed_light_that_frees_the_carrier_eV": {"HSE06": 2.39, "DD-r²SCAN": 2.91, "HISS": 2.96, "r²SCAN": 2.21}, "doubts_on_the_cross_section": "A value over 1.4e-13 cm² passes what s-wave scattering allows at 300 K, so it only shows that the capture is very fast.", "direct_multiphonon_cross_section_at_300_K_cm²": {"HSE06": 3.4e-13, "DD-r²SCAN": 3.2e-13, "HISS": 3.9e-13, "r²SCAN": 1.9e-13}, "its_range_among_the_hybrids_in_decades": 0.1, "in_HSE06": {"coupling_eV_per_u½Å": 0.088, "coupling_taken_at": "Hf_Al–Si_Al(0)", "Sommerfeld_factor_at_300_K": 11.0, "coefficient_at_300_K_cm³_per_s": 7.3e-06, "cross_section_cm²": {"150 K": 7.5e-13, "450 K": 2.1e-13}, "its_activation_energy_near_300_K_eV": -0.03}}, "hole_capture": {"reaction": "Hf_Al–Si_Al(0) + h⁺ → Hf_Al–Si_Al(+1)", "centre": "neutral", "energy_released_eV": {"HSE06": 4.6, "DD-r²SCAN": 5.22, "HISS": 5.2, "r²SCAN": 4.08}, "barrier_on_the_curves_eV": {"HSE06": "over 2.5", "DD-r²SCAN": "over 2.5", "HISS": "over 2.5"}, "Marcus's_barrier_eV": {"HSE06": 2.18, "DD-r²SCAN": "over 2.5", "HISS": "over 2.5", "r²SCAN": 1.63}, "emitted_light_eV": {"HSE06": 3.2, "DD-r²SCAN": 3.74, "HISS": 3.66, "r²SCAN": 2.7}, "its_width_at_0_K_eV": {"HSE06": 0.69, "DD-r²SCAN": 0.71, "HISS": 0.72, "r²SCAN": 0.68}, "absorbed_light_that_frees_the_carrier_eV": {"DD-r²SCAN": 6.45, "HISS": 6.47}, "doubts_on_the_cross_section": "In HSE06 the capture releases over three times its relaxation energy, where one vibration gives far too little, and other routes usually take over.", "direct_multiphonon_cross_section_at_300_K_cm²": {"HSE06": "under 1e-24", "DD-r²SCAN": "under 1e-24", "HISS": "under 1e-24", "r²SCAN": "under 1e-24"}, "in_HSE06": {"coupling_eV_per_u½Å": 0.0079, "coupling_taken_at": "Hf_Al–Si_Al(0)", "Sommerfeld_factor_at_300_K": 1.0}}, "agreement_between_methods": {"the_level_lies": {"in the gap's upper half": "HSE06, DD-r²SCAN, HISS and r²SCAN"}, "the_lower_barrier_on_the_curves_is": {"the electron's": "HSE06, DD-r²SCAN, HISS and r²SCAN"}, "the_electron's_capture_is": {"not inverted": "HSE06 and r²SCAN", "inverted": "DD-r²SCAN and HISS"}, "the_hole's_capture_is": {"inverted": "HSE06, DD-r²SCAN, HISS and r²SCAN"}, "range_of_λ_among_the_hybrids_as_percent_of_its_mean": 10}, "atoms_in_HSE06": {"orbital_that_takes_the_carrier": "By Löwdin's projections at x = 0.5 and one k-point, which can make like atoms differ, it has 28% on Hf1 (mostly d), 19% on Si1 (mostly p), 10% on Al1 (mostly p) and 7% on N2 (mostly p), and 2% on the half of the atoms that is furthest from the defect.", "bonds_and_near_distances_that_change_most_Å_from_+1_to_0": ["N4–Si1 1.836 → 2.094", "N8–Hf1 2.926 → 2.996", "Al1–N9 1.909 → 1.974", "N7–Hf1 2.102 → 2.166", "Al2–N2 1.914 → 1.858", "N1–Si1 1.779 → 1.829"], "columns": "atom | place at x = 0, in Å from the defect's middle | move to x = 1, in Å | moments at x = 0 and 1, in μB | Bader charges likewise", "nearest_atoms": ["Hf1 | -0.74 1.27 -0.05 | 0.00 -0.05 0.04 | 0.30 0.00 | 2.15 2.19", "Si1 | 0.74 -1.27 0.05 | -0.24 0.14 0.06 | 0.15 0.00 | 2.96 2.06", "N1 | 1.01 0.33 -0.67 | 0.04 0.07 -0.05 | 0.05 0.00 | -2.37 -2.30", "N2 | -0.65 -2.20 -0.58 | -0.02 -0.10 -0.05 | 0.06 0.00 | -2.50 -2.48", "N3 | 0.83 -1.32 1.85 | 0.00 -0.02 0.06 | 0.04 0.00 | -2.48 -2.47", "N4 | 2.25 -2.16 -0.51 | -0.01 0.02 0.01 | 0.00 0.00 | -2.44 -2.41", "N5 | -2.47 0.44 -0.66 | -0.02 0.03 -0.02 | 0.03 0.00 | -2.31 -2.29", "N6 | -0.76 1.41 2.02 | -0.01 0.01 0.03 | 0.03 0.00 | -2.31 -2.31", "N7 | -0.74 3.30 -0.59 | 0.01 0.01 -0.01 | 0.03 0.00 | -2.32 -2.36", "N8 | -0.73 1.38 -2.98 | 0.00 0.01 -0.03 | 0.00 0.00 | -2.47 -2.48", "Al1 | -2.26 -1.30 0.05 | 0.10 0.03 0.01 | 0.09 0.00 | 2.47 2.46", "Al2 | -0.73 -4.02 0.02 | 0.00 -0.03 -0.01 | 0.01 0.00 | 2.48 2.48", "N9 | -3.83 -2.20 -0.55 | 0.02 0.02 0.01 | 0.00 0.00 | -2.47 -2.47"]}, "curves_in_HSE06": {"columns": "x | Q in u½Å | the cell's energy in eV above its own minimum, of Hf_Al–Si_Al(+1) | of Hf_Al–Si_Al(0). Brackets mark a point that the curve leaves out, as one charge's electrons are changing their state there or before it, and a dash one that wasn't obtained.", "points": ["-1.38 | -2.78 | 2.133 | –", "-0.77 | -1.56 | 0.564 | (1.965)", "-0.35 | -0.71 | 0.128 | 1.416", "0.00 | 0.00 | 0.000 | 0.945", "0.25 | 0.50 | 0.069 | 0.597", "0.50 | 1.01 | 0.285 | 0.292", "0.75 | 1.51 | 0.660 | 0.079", "1.00 | 2.02 | 1.203 | 0.000", "1.34 | 2.70 | 2.226 | 0.169", "1.63 | 3.29 | 3.381 | 0.621", "1.93 | 3.89 | 4.815 | 1.418", "2.23 | 4.50 | 6.533 | 2.617"]}, "host_crystal": {"primitive_cell_Å": ["3.1071 0.0000 0.0000", "-1.5536 2.6908 0.0000", "0.0000 0.0000 4.9789"], "supercell_matrix": [[-4, 0, 0], [1, -2, 2], [2, 5, 0]], "nearest_image_Å": 12.4, "means_over_directions_in_r²SCAN": {"optical_permittivity": 4.24, "static_permittivity": 8.23, "mean_longitudinal_optical_phonon_meV": 113}, "masses_of_one_band_and_valley_in_HSE06": {"electron": {"density_of_states": 0.3, "harmonic_mean": 0.3}, "hole": {"density_of_states": 1.6, "harmonic_mean": 0.64}}}, "notes_on_the_results": {"notes_with_values_in_HSE06_unless_they_name_another_method": ["This Hf_Al–Si_Al(+1) lies 0.05 eV above the lowest that was found at that charge. The level between the two charges' lowest states is at 4.65 eV from the valence band's edge.", "At the other charge's structure Hf_Al–Si_Al(0) has a lower electronic state than the one whose values are given: by 0.06 eV in HSE06 (net spin 0 μB), 0.11 eV in DD-r²SCAN (net spin 0 μB), 0.11 eV in HISS (net spin 0 μB) and 0.05 eV in r²SCAN (net spin 2 μB)."]}, "run_times": ["HSE06 relaxation and search for lower electronic states in our DFT code, 3 runs (160 atoms): 23 to 26 s each on one H100.", "HSE06 in our DFT code: both charges' relaxations, the points of both curves, and the searches for lower electronic states (160 atoms): 190 s on one H100.", "HSE06 relaxation of the perfect supercell, and band edges in the primitive cell, in our DFT code (160 atoms): 16 s on one H200.", "HSE06 electron–phonon couplings with the band edges in our DFT code (160 atoms): 44 s on one H100.", "DD-r²SCAN in our DFT code: both charges' relaxations, the points of both curves, and the searches for lower electronic states (160 atoms): 225 s on one H100.", "DD-r²SCAN relaxation of the perfect supercell, and band edges in the primitive cell, in our DFT code (160 atoms): 17 s on one H200.", "HISS in our DFT code: both charges' relaxations, the points of both curves, and the searches for lower electronic states (160 atoms): 378 s on one H100.", "HISS relaxation of the perfect supercell, and band edges in the primitive cell, in our DFT code (160 atoms): 34 s on one H200.", "r²SCAN in our DFT code: both charges' relaxations, the points of both curves, and the searches for lower electronic states (160 atoms): 689 s on 32 vCPUs (AMD EPYC 9755).", "r²SCAN relaxation of the perfect supercell, and band edges in the primitive cell, in our DFT code (160 atoms): 12 s on one H200."]}